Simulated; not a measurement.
{"formula": "RuSbTe", "space_group": "Pmn2_1", "property": "Bader charges", "method": {"name": "r²SCAN, with Bader's analysis of the density", "program": "our DFT code", "known_error": "In our tests on over 100 crystals, our DFT code's and VASP's mean charges of an element differed by 0.01 e in the median, and by about 0.3 e at most, in perchlorates, where our DFT code's match a calculation with all the electrons."}, "notes": ["A Bader charge is not an oxidation state: in a salt it's usually smaller, and in an alloy it also counts how the atoms share the space.", "Our own script averages the atoms' charges, and gives any maximum of the density on a bond between two like atoms of a non-metal or metalloid to those atoms.", "Electrons between the atoms, as in an electride, count as an atom's unless the density has a maximum there.", "The values leave out spin–orbit coupling."], "caution": "The crystal's structure or ground state is in some doubt; see the notes after the results.", "values": {"mean_charges_e": {"Ru": -0.27, "Sb": 0.31, "Te": -0.04}, "mean_basin_volumes_Å3": {"Ru": 18.3, "Sb": 23.7, "Te": 25.8}}, "structure": {"cell": {"a": 3.675, "b": 6.573, "c": 5.613}, "sites": [["Ru", "2a", 0, 0.2466, 0], ["Sb", "2a", 0, 0.6041, 0.2054], ["Te", "2a", 0, 0.883, 0.802]], "relaxed_in": "r²SCAN", "starting_structure": "a calculated one from the Open Quantum Materials Database"}, "ground_state": {"method": "r²SCAN", "program": "our DFT code", "energy_above_hull_meV_per_atom": 92, "magnetic_order": "none"}, "notes_on_the_results": {"notes": ["The remaining notes are on the crystal's structure and ground state.", "The crystal lies 92 meV per atom above another structure of this formula, one from our own calculations in space group P2_1/c.", "Another structure of this formula, one from the Materials Project in space group P2_1/c, lies 74 meV per atom below the crystal."]}, "run_times": {"this_property": ["Our DFT code, r²SCAN single point with Bader charges (6 atoms, 660 k-points): 57 s on 4 vCPUs (Intel Xeon)."]}}